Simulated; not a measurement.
{"formula": "K3NaRe2O9", "space_group": "P6_3/mmc", "property": "electric field gradients and quadrupole couplings", "method": {"name": "r²SCAN", "program": "dft", "known_error": "In our tests on 74 crystals, 83 quadrupole couplings of various elements lay typically 10% from the measured ones, and within 25% four times in five, though small ones can be far off."}, "notes": ["The gradients are for atoms at rest. Vzz is the tensor's principal value of largest size. A coupling is the size of eQVzz/h, for the isotope's tabulated quadrupole moment Q (Stone, IAEA, INDC(NDS)-0833, 2021). A site's number counts its element's sites in the structure's order. The gradients are calculated with harder PAW data than usual, which can change the gradients at elements other than Re by about a tenth.", "Spin–orbit coupling is left out, which can move the gradients at and beside Re. In our tests it moved some heavy elements' by next to nothing, and Bi's in Bi₂Se₃ by over half.", "The remaining notes are on the crystal's structure and ground state.", "The gap in r²SCAN is typically 20 to 30% too narrow, by our tests."], "structure": {"cell": {"a": 5.997, "c": 14.309}, "sites": [["K", "2b", 0, 0, 0.25], ["K", "4f", "1/3", "2/3", 0.1155], ["Na", "2a", 0, 0, 0], ["Re", "4f", "1/3", "2/3", 0.6488], ["O", "6h", 0.5298, 0.0596, 0.25], ["O", "12k", 0.1819, 0.3638, 0.5935]], "relaxed_in": "r²SCAN", "starting_structure": "a calculated one from the Materials Project"}, "values": {"sites": {"K1": {"Vzz_1e21_V_per_m2": 0.52, "asymmetry": 0.0, "isotope": "39K", "quadrupole_coupling_size_MHz": 0.758, "highest_NQR_line_MHz": 0.379}, "K2": {"Vzz_1e21_V_per_m2": 0.22, "asymmetry": 0.0, "isotope": "39K", "quadrupole_coupling_size_MHz": 0.316, "highest_NQR_line_MHz": 0.158}, "Na": {"Vzz_1e21_V_per_m2": -0.052, "asymmetry": 0.0, "isotope": "23Na", "quadrupole_coupling_size_MHz": 0.13, "highest_NQR_line_MHz": 0.065}, "Re": {"Vzz_1e21_V_per_m2": 14.8, "asymmetry": 0.0, "Vzz_axis": "along c", "isotope": "187Re", "quadrupole_coupling_size_MHz": 695, "highest_NQR_line_MHz": 209}, "O1": {"Vzz_1e21_V_per_m2": -7.32, "asymmetry": 0.14, "isotope": "17O", "quadrupole_coupling_size_MHz": 4.53, "highest_NQR_line_MHz": 1.35}, "O2": {"Vzz_1e21_V_per_m2": -2.46, "asymmetry": 0.72, "isotope": "17O", "quadrupole_coupling_size_MHz": 1.52, "highest_NQR_line_MHz": 0.422}}}, "ground_state": {"method": "r²SCAN", "program": "dft", "energy_above_hull_meV_per_atom": 0, "magnetic_order": "none"}, "notes_on_the_results": {"notes": ["By Löwdin's projections, Re's d orbitals hold 4.53 electrons, and dxy + dx²−y² − (dxz + dyz)/2 − dz² is 0.00, with z along the axis of Vzz. These counts move charge from anions to cations, so they compare only between sites with like neighbours, and to about 0.03 electron. A positive imbalance makes Vzz more positive, but uneven p orbitals, which aren't counted, often outweigh it."]}, "run_times": {"this_property": ["r²SCAN single point with electric field gradients (30 atoms, 147 k-points, 800 eV cutoff): 20 s on 16 vCPUs (AMD EPYC).", "r²SCAN single point (30 atoms, 147 k-points): 14 s on 16 vCPUs (AMD EPYC).", "Together these used 9.1 vCPU-minutes."]}}